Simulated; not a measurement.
{"formula": "TiTeSe", "space_group": "P2_1/m", "property": "electric field gradients and quadrupole couplings", "method": {"name": "r²SCAN+rVV10", "program": "dft", "known_error": "In our tests on 74 crystals, 83 quadrupole couplings of various elements lay typically 10% from the measured ones, and within 25% four times in five, though small ones can be far off."}, "notes": ["The gradients are for atoms at rest. Vzz is the tensor's principal value of largest size. A coupling is the size of eQVzz/h, for the isotope's tabulated quadrupole moment Q (Stone, IAEA, INDC(NDS)-0833, 2021).", "Spin–orbit coupling is left out, which can move the gradients at and beside Te. In our tests it moved some heavy elements' by next to nothing, and Bi's in Bi₂Se₃ by over half."], "caution": "Some of these results are doubtful; see the notes after them.", "values": {"sites": {"Ti": {"Vzz_1e21_V_per_m2": -2.38, "asymmetry": 0.14, "Vzz_axis": "along c", "isotope": "49Ti", "quadrupole_coupling_size_MHz": 14.2, "highest_NQR_line_MHz": 3.04}, "Te": {"Vzz_1e21_V_per_m2": 12.6, "asymmetry": 0.83}, "Se": {"Vzz_1e21_V_per_m2": 3.64, "asymmetry": 0.79}}}, "structure": {"cell": {"a": 6.356, "b": 3.648, "c": 6.516, "beta": 92.14}, "sites": [["Ti", "2e", 0.2357, 0.25, 0.0055], ["Te", "2e", 0.5921, 0.25, 0.2635], ["Se", "2e", 0.9071, 0.25, 0.7685]], "relaxed_in": "r²SCAN+rVV10", "starting_structure": "a calculated one from the Open Quantum Materials Database"}, "ground_state": {"method": "r²SCAN+rVV10", "program": "dft", "energy_above_hull_meV_per_atom": 12, "magnetic_order": "none"}, "notes_on_the_results": {"notes": ["At Te and Se, a coarser mesh of k-points may change the gradient by up to a quarter, or by 0.04 × 10²¹ V/m² where it is small.", "Where the asymmetry is near 1, Vzz's sign and axis say little.", "The remaining notes are on the crystal's structure and ground state.", "The crystal lies 12 meV per atom above another structure of this formula, one from the Materials Project in space group P3m1."]}, "run_times": {"this_property": ["r²SCAN+rVV10 single point with electric field gradients, 2 runs (6 atoms): 8 s (1,176 k-points) and 29 s (2,592 k-points) on 16 vCPUs (AMD EPYC)."]}}